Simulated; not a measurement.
{"formula": "Y2Se5", "space_group": "Cmcm", "property": "plasma frequency and Fermi velocity", "method": {"name": "r²SCAN+rVV10", "program": "The DFT code and BoltzTraP2 26.3.1", "known_error": "In our tests on 28 metals, its plasma frequencies missed the measured ones by 13% in the median and were mostly too high, most of all in the magnets Fe and FeSn, at 1.7 and 2.6 times the measured."}, "notes": ["BoltzTraP2 interpolated the bands from 7208 irreducible k-points. The sums over the Fermi surface are at 300 K, without spin–orbit coupling. The plasma frequency is Drude's, unscreened. All electrons are taken to have one mean free path λ, which isn't calculated. Correlations that make electrons heavier are left out."], "caution": "Some of these results are doubtful; see the notes after them.", "values": {"plasma_frequency_eV": 6.21, "rms_fermi_velocity_1e5_m_per_s": 15.3, "resistivity_times_mean_free_path_1e-16_ohm_m2": 19.5, "lowest_plasma_frequency_eV": 0.12, "highest_plasma_frequency_eV": 7.66, "resistivity_times_mean_free_path_along_best_axis_1e-16_ohm_m2": 12.9, "resistivity_times_mean_free_path_along_worst_axis_1e-16_ohm_m2": null}, "structure": {"cell": {"a": 3.945, "b": 40.982, "c": 3.97}, "sites": [["Y", "4c", 0, 0.0996, 0.25], ["Y", "4c", 0, 0.3071, 0.25], ["Se", "4c", 0, 0.1738, 0.25], ["Se", "4c", 0, 0.3791, 0.25], ["Se", "4c", 0, 0.5429, 0.25], ["Se", "4c", 0, 0.75, 0.25], ["Se", "4c", 0, 0.9569, 0.25]], "relaxed_in": "r²SCAN+rVV10", "starting_structure": "a calculated one from the Alexandria database"}, "ground_state": {"method": "r²SCAN+rVV10", "program": "dft", "energy_above_hull_meV_per_atom": 17, "magnetic_order": "none"}, "notes_on_the_results": {"notes": ["The plasma frequency is 7.66 eV along c, 7.57 along a and 0.12 along b, with a root mean square of 6.21. On their own k-mesh, these sums have 0.14 states per eV and atom at the Fermi level.", "The resistivity times λ is 12.9 × 10⁻¹⁶ Ω m² along c, 13.2 along a and 44000 along b, with a harmonic mean of 19.5. A product of over 999 isn't given as a value, since it is only rough, and the k-mesh's noise can make it far too low.", "A plasma frequency under 0.2 eV may be mostly the k-mesh's noise."]}, "run_times": {"this_property": ["r²SCAN+rVV10 single point with band energies, 17 runs (14 atoms, 180 k-points): from 17 s (bands at 189 k-points) to 77 s (bands at 1,368 k-points) on 16 vCPUs (AMD EPYC), summing to 14 min.", "BoltzTraP2, band interpolation and Boltzmann transport, 5 runs (14 atoms, 6 bands): from 7 s (96 irreducible k-points) to 41 s (2,736 irreducible k-points) on 4 vCPUs (Intel Xeon), summing to 76 s.", "BoltzTraP2, band interpolation and Boltzmann transport (14 atoms, 6 bands, 7,208 irreducible k-points): 3.0 min on 32 vCPUs (AMD EPYC).", "Together these used 5.4 vCPU-hours."]}}